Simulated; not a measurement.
{"formula": "ZnGa2Te2Se2", "space_group": "P1", "property": "electric field gradients and quadrupole couplings", "method": {"name": "r²SCAN+rVV10", "program": "dft", "known_error": "In our tests on 74 crystals, 83 quadrupole couplings of various elements lay typically 10% from the measured ones, and within 25% four times in five, though small ones can be far off."}, "notes": ["The gradients are for atoms at rest. Vzz is the tensor's principal value of largest size. A coupling is the size of eQVzz/h, for the isotope's tabulated quadrupole moment Q (Stone, IAEA, INDC(NDS)-0833, 2021). A site's number counts its element's sites in the structure's order.", "Spin–orbit coupling is left out, which can move the gradients at and beside Te. In our tests it moved some heavy elements' by next to nothing, and Bi's in Bi₂Se₃ by over half.", "The remaining notes are on the crystal's structure and ground state.", "The gap in r²SCAN+rVV10 is typically 20 to 30% too narrow, by our tests.", "With spin–orbit coupling a gap in r²SCAN+rVV10 is usually too narrow, so it needn't be nearer the real one than the gap without."], "structure": {"cell": {"a": 5.717, "b": 5.787, "c": 6.928, "alpha": 113.6, "beta": 113.98, "gamma": 90.07}, "sites": [["Zn", "1a", 0, 0, 0], ["Ga", "1a", 0.2722, 0.7675, 0.4973], ["Ga", "1a", 0.4993, 0.535, 0.9952], ["Te", "1a", 0.0995, 0.1506, 0.7246], ["Te", "1a", 0.868, 0.3905, 0.2714], ["Se", "1a", 0.3942, 0.9025, 0.2544], ["Se", "1a", 0.6319, 0.6291, 0.7386]], "relaxed_in": "r²SCAN+rVV10", "starting_structure": "a calculated one from the Open Quantum Materials Database"}, "values": {"sites": {"Zn": {"Vzz_1e21_V_per_m2": 0.58, "asymmetry": 0.54, "isotope": "67Zn", "quadrupole_coupling_size_MHz": 1.7, "highest_NQR_line_MHz": 0.485}, "Ga1": {"Vzz_1e21_V_per_m2": -0.26, "asymmetry": 0.09, "Vzz_axis": "along b", "isotope": "69Ga", "quadrupole_coupling_size_MHz": 1.06, "highest_NQR_line_MHz": 0.531}, "Ga2": {"Vzz_1e21_V_per_m2": -0.27, "asymmetry": 0.6, "Vzz_axis": "at 60° to its shortest bond (to Se)", "isotope": "69Ga", "quadrupole_coupling_size_MHz": 1.11, "highest_NQR_line_MHz": 0.587}, "Te1": {"Vzz_1e21_V_per_m2": -29.7, "asymmetry": 0.54}, "Te2": {"Vzz_1e21_V_per_m2": -30.3, "asymmetry": 0.51}, "Se1": {"Vzz_1e21_V_per_m2": -19.6, "asymmetry": 0.56}, "Se2": {"Vzz_1e21_V_per_m2": -19.9, "asymmetry": 0.59}}}, "ground_state": {"method": "r²SCAN+rVV10", "program": "dft", "energy_above_hull_meV_per_atom": 15, "magnetic_order": "none"}, "notes_on_the_results": {"notes": ["By Löwdin's projections, Ga1's p orbital along the axis of Vzz holds 0.61 electrons, and the two across it 0.61 each on average; Ga2's p orbital along the axis of Vzz holds 0.62 electrons, and the two across it 0.60 each on average. These counts move charge from anions to cations, so they compare only between sites with like neighbours, and to about 0.03 electron. In our tests an imbalance of under 0.2 electron followed the gradient poorly."]}, "run_times": {"this_property": ["r²SCAN+rVV10 single point with electric field gradients (7 atoms, 240 k-points): 15 s on 16 vCPUs (AMD EPYC).", "r²SCAN+rVV10 single point (7 atoms, 240 k-points): 31 s on 16 vCPUs (AMD EPYC).", "Together these used 12 vCPU-minutes."]}}